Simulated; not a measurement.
{"formula": "Ti4Ge3Si", "space_group": "P2_1/m", "property": "optical response and colour of a metal", "method": {"name": "r²SCAN", "program": "dft", "known_error": "In our tests on 21 metals, its reflectance near 633 nm missed the measured one by 4 percentage points in the median, but by 19 to 28 in copper, TiN and AuAl₂, and in an earlier test by 38 in VN."}, "notes": ["The spectrum is that of independent particles, without local fields or spin–orbit coupling. The free electrons' damping isn't calculated, but taken as 0.1 eV. The transitions between bands are smeared by 0.1 eV, and their lifetimes, which would smooth peaks and dips, are left out.", "A reflectance is a flat surface's at normal incidence, and the colour is that of its mirror reflection in daylight. They and ε are means over polarisations. The film is free-standing and has that mean ε, and the sunlight is AM1.5G. The sphere is far smaller than the wavelength, and a value for a range is a mean over photon energy. The dip is the lowest clear local minimum from 390 to 750 nm, and its place is only rough.", "The lowest plasmon is taken as the first energy at which ε₁ rises through zero with an ε₂ under 2, or under 5 if that zero is sharp. The strongest peak of energy loss can lie far higher. Over 8 eV ε₁ often grazes zero, so the plasmon can be many eV wide, and another zero could have counted. Its energy hasn't been tested against measurement."], "structure": {"cell": {"a": 5.078, "b": 3.701, "c": 13.306, "beta": 90.22}, "sites": [["Ti", "2e", 0.1244, 0.25, 0.3367], ["Ti", "2e", 0.1334, 0.25, 0.8349], ["Ti", "2e", 0.3629, 0.25, 0.5926], ["Ti", "2e", 0.3672, 0.25, 0.0892], ["Ge", "2e", 0.6518, 0.25, 0.7735], ["Ge", "2e", 0.8376, 0.25, 0.5248], ["Ge", "2e", 0.8414, 0.25, 0.0261], ["Si", "2e", 0.6491, 0.25, 0.2731]], "relaxed_in": "r²SCAN", "starting_structure": "an ordered model of a disordered alloy, made by putting other elements into a structure from the Materials Project or the Crystallography Open Database and relaxing it with the learned potential PET-OMat"}, "values": {"unscreened_plasma_energy_of_free_electrons_eV": 2.16, "least_unscreened_plasma_energy_over_polarisations_eV": 2.08, "polarisation_of_plasmon_and_onset": "none, as they are those of the mean ε", "lowest_plasmon_eV": 18.55, "interband_onset_eV": null, "reflectance_percent": {"450 nm": 42, "550 nm": 48, "633 nm": 51, "650 nm": 51}, "permittivity_at_633_nm": {"ε1": 1.6, "ε2": 18}, "dip_in_reflectance": {"wavelength_nm": 390, "reflectance_percent": 39}, "interband_ε2": {"0.5 eV": 74, "0.75 eV": 49, "1 eV": 37, "1.25 eV": 31, "1.5 eV": 24, "2 eV": 18, "3 eV": 11, "5 eV": 13}, "colour_CIELAB": {"L*": 75, "a*": 0, "b*": 7, "C*": 7}, "sunlight_absorbed_by_an_opaque_piece_percent": 46, "daylight_through_a_10_nm_film_percent": 28, "width_of_hyperbolic_range_eV": 0.0, "absorption_of_a_small_sphere_in_water_um2_per_um3": {"400 to 700 nm": 16, "700 to 1350 nm": 5.3}, "mean_interband_ε2_from_800_to_2500_nm": 41}, "ground_state": {"method": "r²SCAN", "program": "dft", "energy_above_hull_meV_per_atom": 32, "magnetic_order": "none"}, "notes_on_the_results": {"notes": ["The free electrons' plasma energy is 2.16 eV (2.2 along a, 2.2 along b and 2.1 along c). The mean ε₁ first rises through zero at 0.24 eV, but with an ε₂ of 141 that is too damped to count as a plasmon. The lowest zero that is sharp, or has little loss, is the plasmon at 18.55 eV.", "Up to 8 eV, the mean ε₂ of the transitions between bands has a local peak of 13 at 4.0 eV. It is already over 1 at 0.3 eV, the lowest energy that is looked at, so no onset is given. A clear window, in which it stays under 1 just above the plasmon, is looked for only where the plasmon lies under 5 eV.", "At 633 nm, by axis, ε is −0.14 + 16i nearly perpendicular to the bc plane, 2.2 + 19i at 4° from c and 2.7 + 20i along b.", "The absorption of a small sphere of it in water has no strong, clear peak between 0.5 and 5 eV, but rises to 34 μm² per μm³ by 5 eV. The sphere's plasmon needs ε₁ near −3.5 and a small ε₂.", "From 1.12 eV to 1.97 eV, ε₁ is negative for one polarisation and positive for another, and that is the widest of several such stretches. But to count as hyperbolic it has to be larger in size than ε₂ in both, and no such range is 0.05 eV wide. Within that stretch it comes nearest at 1.72 eV, where ε is −2.2 + 20i at 8° from a and 2.4 + 19i along b."]}, "run_times": {"this_property": ["r²SCAN single point with independent-particle optics (16 atoms, 252 k-points, 116 empty bands): 54 min on 16 vCPUs (Intel Xeon)."]}}